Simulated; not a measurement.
{"formula": "Eu6NbO12", "space_group": "R-3", "property": "relaxed structure and formation energy", "method": {"name": "r²SCAN", "program": "dft", "known_error": "On oxides and halides in our tests, it missed measured formation enthalpies by 0.07 eV per atom and volumes by 1% on average. Its competing phases and elements may have used any of our builds. Put on one zero, their energies agreed within 0.13 meV per atom in nine of ten, but about one magnetic run in fifty ended in another state."}, "notes": ["A learned potential took the relaxation's first steps, and DFT finished it. No distortion of lower symmetry was looked for, except any that an order of spins or orbitals brings, so the crystal may be unstable against one.", "The hull is built from a list of measured and predicted phases of these elements, in the same method. Most of those were relaxed by a learned potential and then loosely by DFT, which in a few left the potential's cell as it was.", "In our tests the cohesive energies of 22 transition metals missed by 0.4 eV per atom on average, and a compound carries its elements' errors in proportion.", "The states at the Fermi level are averaged over about 0.1 eV.", "A label such as O1 counts that element's sites, in the structure's order.", "The formation energy is relative to distorted bcc Eu (antiferromagnetic in r²SCAN), bcc Nb and O₂ molecules.", "Our list of phases has no other structure of this formula, so none was compared.", "r²SCAN can make the volume of a compound of divalent Eu 5% too small. It also binds trivalent Eu too weakly, by about 0.6 eV for each Eu atom beyond its usual error, in our test against measurement.", "r²SCAN can choose the wrong magnetic order in a metal."], "caution": "Some of these results are doubtful; see the notes after them.", "values": {"formation_energy_eV_per_atom": -3.096, "energy_above_hull_meV_per_atom": 0, "cohesive_energy_eV_per_atom": 5.92, "band_gap_eV": 0.0, "states_at_fermi_level_per_eV_per_atom": 0.48, "unenhanced_sommerfeld_coefficient_mJ_per_K2_per_mol_of_atoms": 1.14, "density_g_per_cm3": 7.37, "volume_Å3_per_atom": 14.2, "magnetic_order": "ferromagnetic", "kind_of_order_is_decided_in_this_method": true, "net_moment_μB_per_formula_unit": 35.0, "dimensions_of_bonding": 3, "is_polar": false, "nearest_neighbours_Å": {"Nb–O": 2.01, "Eu–O": 2.22}, "neighbours": {"Eu": "7 O at 2.22 to 2.58 Å", "Nb": "6 O at 2.01 Å [NbO₆ octahedron, angles 84 to 96°]", "O1": "4 Eu at 2.22 to 2.41 Å", "O2": "1 Nb at 2.01 Å and 3 Eu (1 at 2.35, 1 at 2.42 and 1 at 2.58 Å)"}, "shortest_distances_of_other_pairs_Å": {"Eu–Nb": 3.6, "Eu–Eu": 3.6}, "lowest_mixture_of_other_formulas": [{"formula": "Eu3NbO7", "space_group": "Cmcm", "share_of_atoms": 0.579, "formation_energy_eV_per_atom": -3.18, "structure_is_from": "the Materials Project"}, {"formula": "Eu2O3", "space_group": "Ia-3", "share_of_atoms": 0.263, "formation_energy_eV_per_atom": -3.137}, {"formula": "EuO2", "space_group": "C2/m", "share_of_atoms": 0.158, "formation_energy_eV_per_atom": -2.653, "structure_is_by_analogy": true}], "energy_above_that_mixture_meV_per_atom": -10}, "structure": {"cell": {"a": 9.911, "c": 9.512}, "sites": [["Eu", "18f", 0.0488, 0.2585, 0.6527], ["Nb", "3a", 0, 0, 0], ["O", "18f", 0.0337, 0.2249, 0.4017], ["O", "18f", 0.0409, 0.1901, 0.8908]], "relaxed_in": "r²SCAN", "before_relaxation": {"source": "a guess, made by putting other elements into another crystal's structure, and relaxing or resizing it with learned potentials", "space_group": "R-3", "cell": {"a": 9.924, "c": 9.528}, "sites": [["Eu", "18f", 0.0488, 0.2584, 0.6523], ["Nb", "3a", 0, 0, 0], ["O", "18f", 0.0343, 0.2254, 0.4019], ["O", "18f", 0.0419, 0.192, 0.8907]]}}, "notes_on_the_results": {"notes": ["Through its 7 O, Eu shares edges with 8 Eu and 1 Nb, and corners with 2 Eu and 1 Nb. Through its 6 O, Nb shares edges with 6 Eu, and corners with 6 Eu.", "The relaxed crystal is itself among the listed phases, one built by analogy with a form of La₆NbO₁₂.", "Its Eu has a moment of about 6 μB, which marks it as trivalent, or nearly so. The real trivalent ion has no moment in its ground state, since its orbital moment, which is left out here, cancels its spin. r²SCAN also puts its one empty majority-spin 4f level at or just above the Fermi level, which closes any real gap or makes it far too narrow.", "It has no gap, as the valence and conduction bands overlap, by at least 0.14 eV. r²SCAN puts europium's filled 4f states too high, which often closes a gap, and then makes its magnetic order unreliable. In that functional the crystal's electrons nearly fill whole bands, so the real one may well be a semiconductor."]}, "run_times": {"relaxation_and_ground_state": ["The learned potential PET-OMat, first guess at the structure, which DFT may not use (19 atoms): 11 s on 4 vCPUs (AMD EPYC).", "r²SCAN single point (19 atoms, 54 k-points, spin-polarised): 38 s on 4 vCPUs (Intel Xeon).", "r²SCAN single point, 15 runs (spin-polarised): from 9 s (19 atoms, 128 k-points, light settings) to 3.8 min (38 atoms, 216 k-points) on 16 vCPUs (Intel Xeon), summing to 15 min.", "r²SCAN relaxation, 3 runs (spin-polarised): from 30 s (19 atoms, 160 k-points, 5 steps) to 7.5 min (38 atoms, 216 k-points, 4 steps) on 16 vCPUs (Intel Xeon), summing to 10 min.", "r²SCAN single point with band energies, 2 runs (19 atoms, 432 k-points, spin-polarised): 39 s (bands at 25 k-points) and 60 s (bands at 172 k-points) on 16 vCPUs (Intel Xeon).", "Together these used 7.3 vCPU-hours."]}}